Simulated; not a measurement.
{"material": "amorphous Sb₃₂Ge₇Se₆₁", "nominal_atomic_percent": {"Ge": 7.0, "Sb": 32.0, "Se": 61.0}, "how_its_cells_were_made": "A learned potential (a NEP) cooled 6 melts of about 100 atoms (starting temperature 1200 K) at 0.7 K/ps, under 0.3 GPa, and another, PET-MAD, annealed them. VASP, in r²SCAN+rVV10 without spin, then relaxed each glass's atoms and volume at 0 K. The melts were cooled under a load, which was chosen to bring six trial glasses near their measured densities. So fast a quench leaves more disorder than a real glass has, and the composition may really crystallise or unmix.", "cell": "Number 5 of 6. One cell's values scatter about the glass's.", "atoms_in_the_cell": {"Ge": 7, "Sb": 32, "Se": 61}, "structure": {"method": "A learned potential's quench, last relaxed in r²SCAN+rVV10 by our DFT code.", "cubic_cell_side_angstrom": 14.54, "positions_angstrom": {"Ge": [[6.69, 4.03, 14.07], [6.72, 4.64, 10.65], [4.61, 1.2, 1.37], [11.18, 8.4, 7.83], [12.87, 13.79, 7.79], [0.64, 9.6, 13.78], [0.76, 1.15, 5.96]], "Sb": [[5.71, 5.33, 3.16], [2.82, 6.79, 4.69], [14.07, 5.66, 8.92], [11.25, 2.22, 6.44], [0.74, 5.92, 1.46], [7.71, 2.66, 5.93], [3.93, 5.83, 8.95], [0.82, 4.5, 12.71], [11.39, 12.69, 1.16], [4.78, 14.14, 12.09], [13.46, 8.22, 4.36], [13.14, 7.73, 11.74], [11.6, 11.77, 10.16], [4.86, 12.5, 7.92], [14.01, 12.18, 4.26], [11.75, 3.31, 11.3], [5.04, 2.07, 8.68], [10.15, 10.33, 4.36], [4.61, 9.98, 10.59], [5.88, 9.68, 4.7], [9.0, 5.73, 1.6], [7.59, 13.07, 4.64], [0.12, 13.54, 14.23], [9.23, 0.87, 13.4], [2.66, 9.06, 7.4], [12.45, 3.17, 0.63], [8.88, 7.68, 10.7], [3.5, 3.31, 12.3], [7.61, 11.53, 1.12], [3.92, 0.06, 4.55], [13.98, 4.73, 4.98], [3.87, 10.88, 0.23]], "Se": [[0.8, 11.31, 0.9], [1.49, 6.63, 10.33], [12.46, 12.38, 13.41], [13.82, 2.13, 4.36], [10.2, 6.49, 8.86], [9.62, 0.06, 1.24], [10.73, 8.69, 12.17], [3.41, 10.46, 5.38], [0.94, 8.27, 2.71], [10.9, 14.08, 9.09], [14.24, 1.2, 8.08], [4.81, 5.42, 5.68], [14.33, 2.93, 10.94], [9.53, 11.3, 13.78], [5.92, 14.33, 14.53], [6.52, 4.95, 8.34], [1.34, 13.38, 5.7], [2.04, 4.65, 3.38], [6.24, 9.97, 14.12], [6.39, 11.7, 9.91], [14.53, 9.99, 11.53], [4.31, 3.42, 0.62], [3.26, 11.97, 12.43], [12.17, 9.79, 2.74], [2.83, 8.66, 13.87], [8.36, 3.24, 1.21], [7.51, 11.08, 6.3], [9.16, 2.75, 8.02], [6.68, 0.07, 6.52], [1.13, 4.91, 7.04], [11.88, 4.95, 13.3], [5.06, 8.47, 8.25], [2.73, 11.14, 9.13], [6.76, 6.37, 0.48], [10.4, 8.02, 5.57], [13.38, 14.44, 1.73], [13.52, 8.01, 14.33], [9.65, 1.94, 4.39], [0.45, 2.86, 0.25], [8.74, 12.99, 12.35], [11.79, 1.19, 12.79], [13.5, 8.26, 8.37], [2.62, 0.89, 12.65], [4.4, 7.58, 2.75], [2.64, 0.22, 2.23], [8.69, 5.26, 11.8], [5.52, 11.93, 3.32], [3.63, 14.41, 9.18], [4.97, 6.11, 11.38], [5.95, 1.3, 3.34], [2.93, 3.29, 9.58], [12.81, 5.37, 2.2], [8.42, 9.41, 2.57], [11.74, 4.75, 6.39], [14.28, 10.16, 5.9], [6.42, 2.25, 10.98], [2.9, 2.17, 5.84], [8.08, 5.95, 4.04], [12.05, 13.35, 5.57], [13.9, 12.03, 8.95], [10.2, 10.48, 8.33]]}}, "density": {"method": "The volume that VASP's r²SCAN+rVV10 gave after the learned potential's quench.", "known_error": "It was about 4% under the measured density in 32 chalcogenide glasses and films.", "g_per_cm3": 4.98}, "thermal_conductivity": {"method": "Calculated by the harmonic theory of Allen and Feldman, in r²SCAN+rVV10 without spin, by our plane-wave PAW DFT code. That relaxed the cell's atoms again at its volume, to 0.003 eV/Å, and found its force constants by perturbation theory, at 300 eV and Γ. They were interpolated to 4×4×4 wavevectors, with the long-ranged forces of the Born charges. A mode's diffusivity sums its couplings to the others by the heat flux, and we gave that sum's delta function a Gaussian's standard deviation of 0.35 meV, which is four spacings of the lower half of the modes. The modes have Bose–Einstein statistics, and the structure is frozen at every temperature. Anharmonicity, the long free paths of sound waves, any electrons' heat and a film's interfaces are left out.", "known_error": "It usually reads low, and it failed its check on changes. For about 35 chalcogenide glasses and films at room temperature, it gave a median of about 0.75 of the measured value, and 0.6 to 1.15 for eight in ten. Most bulk selenides read about 0.7, as did Ge₂Sb₂Te₅, the best-measured film, while one laboratory's films and two Te-rich glasses mostly read high. It followed the changes among bulk Ge–Ga–Se glasses, but among like tellurides it did worse than assuming none. Other temperatures are unchecked, and many such glasses soften or crystallise below 600 K.", "at_300_k_w_per_m_k": 0.155, "along_x_y_and_z_at_300_k_w_per_m_k": [0.153, 0.161, 0.151], "by_temperature_w_per_m_k": {"100 K": 0.139, "150 K": 0.148, "200 K": 0.152, "250 K": 0.154, "300 K": 0.155, "400 K": 0.156, "500 K": 0.157, "600 K": 0.157}}, "dielectric_response": {"method": "Perturbation theory in r²SCAN+rVV10 by our DFT code, on one shifted k-point, with the ions' part from the harmonic modes at Γ. One soft mode can dominate that part in a cell.", "known_error": "These weren't checked against measurements, and defect levels in a quenched cell's gap can inflate them. In 99 chalcogenide cells the electronic constant was a median 6% above that of a method in VASP, and the static one 9%.", "electronic_dielectric_constant": 9.3, "static_dielectric_constant": 24.6, "mean_born_charges_e": {"Ge": 2.54, "Sb": 2.97, "Se": -1.85}}, "run_times": ["r²SCAN+rVV10 relaxation, perturbation theory with a field and Allen–Feldman sums in our DFT code (100 atoms): 1,140 s on 16 vCPUs (AMD EPYC)."]}